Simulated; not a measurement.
{"formula": "SnBi2", "space_group": "C2/m", "property": "plasma frequency and Fermi velocity", "method": {"name": "r²SCAN+rVV10", "program": "The DFT code and BoltzTraP2 26.3.1", "known_error": "In our tests on 28 metals, its plasma frequencies missed the measured ones by 13% in the median and were mostly too high, most of all in the magnets Fe and FeSn, at 1.7 and 2.6 times the measured."}, "notes": ["BoltzTraP2 interpolated the bands from 12858 irreducible k-points. The sums over the Fermi surface are at 300 K, without spin–orbit coupling. The plasma frequency is Drude's, unscreened. All electrons are taken to have one mean free path λ, which isn't calculated. Correlations that make electrons heavier are left out."], "caution": "The crystal's structure or ground state is in some doubt; see the notes after the results.", "values": {"plasma_frequency_eV": 8.79, "rms_fermi_velocity_1e5_m_per_s": 13.8, "resistivity_times_mean_free_path_1e-16_ohm_m2": 9.11, "lowest_plasma_frequency_eV": 7.68, "highest_plasma_frequency_eV": 9.42, "resistivity_times_mean_free_path_along_best_axis_1e-16_ohm_m2": 8.19, "resistivity_times_mean_free_path_along_worst_axis_1e-16_ohm_m2": 11.1}, "structure": {"cell": {"a": 13.481, "b": 4.464, "c": 6.351, "beta": 90.47}, "sites": [["Sn", "4i", 0.1675, 0, 0.2517], ["Bi", "4i", 0.1714, 0, 0.7474], ["Bi", "4i", 0.4946, 0, 0.7556]], "relaxed_in": "r²SCAN+rVV10", "starting_structure": "a calculated one from the Open Quantum Materials Database"}, "ground_state": {"method": "r²SCAN+rVV10", "program": "dft", "energy_above_hull_meV_per_atom": 74, "magnetic_order": "none"}, "notes_on_the_results": {"notes": ["The plasma frequency is 9.42 eV along a, 9.17 along b and 7.68 normal to the ab plane, with a root mean square of 8.79. On their own k-mesh, these sums have 0.50 states per eV and atom at the Fermi level.", "The resistivity times λ is 8.19 × 10⁻¹⁶ Ω m² at 2° from a, 8.51 along b and 11.1 at 2° from the normal to the ab plane, with a harmonic mean of 9.11.", "The remaining notes are on the crystal's structure and ground state.", "The crystal's relaxation moved far from the starting structure."]}, "run_times": {"this_property": ["r²SCAN+rVV10 single point with band energies, 17 runs (6 atoms, 216 k-points): from 12 s (bands at 320 k-points) to 70 s (bands at 2,572 k-points) on 16 vCPUs, summing to 8.9 min.", "BoltzTraP2, band interpolation and Boltzmann transport, 4 runs (6 atoms, 8 bands): from 12 s (112 irreducible k-points) to 31 s (2,129 irreducible k-points) on 4 vCPUs (AMD EPYC), summing to 69 s.", "BoltzTraP2, band interpolation and Boltzmann transport, 2 runs (6 atoms, 8 bands): 1.9 min (6,043 irreducible k-points) and 9.2 min (12,858 irreducible k-points) on 32 vCPUs (AMD EPYC).", "Together these used 8.4 vCPU-hours."]}}